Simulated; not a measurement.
{"formula": "Ta6Mn5Fe", "space_group": "Immm", "property": "Bader charges", "method": {"name": "r²SCAN, with Bader's analysis of the density", "program": "our DFT code", "known_error": "In our tests on over 100 crystals, our DFT code's and VASP's mean charges of an element differed by 0.01 e in the median, and by about 0.3 e at most, in perchlorates, where our DFT code's match a calculation with all the electrons."}, "notes": ["A Bader charge is not an oxidation state: in a salt it's usually smaller, and in an alloy it also counts how the atoms share the space.", "Our own script averages the atoms' charges, and gives any maximum of the density on a bond between two like atoms of a non-metal or metalloid to those atoms.", "Electrons between the atoms, as in an electride, count as an atom's unless the density has a maximum there.", "The values leave out spin–orbit coupling.", "The remaining notes are on the crystal's structure and ground state.", "r²SCAN puts the magnetic metals Cr, Fe and Co too low in energy beside many of their compounds, so one that has been made can seem unstable, most of all where that element is among its competing phases.", "r²SCAN can give a metal moments that are too large, or that the real one lacks, and can choose the wrong order."], "structure": {"cell": {"a": 4.308, "b": 6.095, "c": 12.916}, "sites": [["Ta", "4g", 0, 0.2486, 0], ["Ta", "8l", 0, 0.2505, 0.333], ["Mn", "2b", 0, 0.5, 0.5], ["Mn", "4i", 0, 0, 0.1666], ["Mn", "4j", 0.5, 0, 0.3337], ["Fe", "2c", 0.5, 0.5, 0]], "relaxed_in": "r²SCAN", "starting_structure": "a calculated one from the Alexandria database"}, "values": {"mean_charges_e": {"Ta": 0.76, "Mn": -0.74, "Fe": -0.85}, "mean_basin_volumes_Å3": {"Ta": 14.5, "Mn": 13.7, "Fe": 13.9}}, "ground_state": {"method": "r²SCAN", "program": "our DFT code", "energy_above_hull_meV_per_atom": 21, "magnetic_order": "antiferromagnetic"}, "run_times": {"this_property": ["Our DFT code, r²SCAN single point with Bader charges (24 atoms, 288 k-points, spin-polarised): 2.3 min on 16 vCPUs (AMD EPYC)."]}}